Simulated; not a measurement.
{"formula": "SrNbO3", "space_group": "Pm-3m", "property": "optical response and colour of a metal", "method": {"name": "r²SCAN", "program": "dft", "known_error": "In our tests on 21 metals, its reflectance near 633 nm missed the measured one by 4 percentage points in the median, but by 19 to 28 in copper, TiN and AuAl₂, and in an earlier test by 38 in VN."}, "notes": ["The spectrum is that of independent particles, without local fields or spin–orbit coupling. The free electrons' damping isn't calculated, but taken as 0.1 eV. The transitions between bands are smeared by 0.1 eV, and their lifetimes, which would smooth peaks and dips, are left out.", "A reflectance is a flat surface's at normal incidence, and the colour is that of its mirror reflection in daylight. They and ε are means over polarisations. The film is free-standing and has that mean ε, and the sunlight is AM1.5G. The sphere is far smaller than the wavelength, and a value for a range is a mean over photon energy. The dip is the lowest clear local minimum from 390 to 750 nm, and its place is only rough.", "Correlation, which makes the electrons of a narrow d band heavier, is left out, so the real plasma energies are probably lower.", "The lowest plasmon is taken as the first energy at which ε₁ rises through zero with an ε₂ under 2, or under 5 if that zero is sharp. The strongest peak of energy loss can lie far higher.", "The remaining notes are on the crystal's structure and ground state.", "A measured crystal that otherwise matches it is reported with a distortion to a lower symmetry, which the calculated one lacks."], "values": {"unscreened_plasma_energy_of_free_electrons_eV": 4.81, "lowest_plasmon_eV": 2.24, "interband_onset_eV": null, "width_of_clear_window_above_plasmon_eV": 0.51, "reflectance_percent": {"450 nm": 6, "550 nm": 23, "633 nm": 83, "650 nm": 85}, "permittivity_at_633_nm": {"ε1": -1.6, "ε2": 0.31}, "dip_in_reflectance": {"wavelength_nm": 510, "reflectance_percent": 0}, "interband_ε2": {"0.5 eV": 1.1, "0.75 eV": 0.29, "1 eV": 0.12, "1.25 eV": 0.05, "1.5 eV": 0.02, "2 eV": 0.0, "3 eV": 0.78, "5 eV": 1.3}, "plasmonic_quality_−ε1/ε2_at_633_nm": 5.3, "colour_CIELAB": {"L*": 67, "a*": 47, "b*": 72, "C*": 86}, "sunlight_absorbed_by_an_opaque_piece_percent": 34, "daylight_through_a_10_nm_film_percent": 97, "absorption_of_a_small_sphere_in_water_um2_per_um3": {"400 to 700 nm": 16, "700 to 1350 nm": 50}, "mean_interband_ε2_from_800_to_2500_nm": 0.22}, "structure": {"cell": {"a": 4.038}, "sites": [["Sr", "1a", 0, 0, 0], ["Nb", "1b", 0.5, 0.5, 0.5], ["O", "3c", 0, 0.5, 0.5]], "relaxed_in": "r²SCAN", "starting_structure": "a calculated one from the Materials Project"}, "ground_state": {"method": "r²SCAN", "program": "dft", "energy_above_hull_meV_per_atom": 4, "magnetic_order": "none"}, "notes_on_the_results": {"notes": ["With the transitions between bands, the lowest plasmon lies at 2.24 eV, where the mean ε₁ rises through zero and ε₂, with the free electrons' part, is 0.21.", "Up to 8 eV, the mean ε₂ of the transitions between bands has local peaks of 1.1 at 2.8 eV and 6.8 at 6.3 eV. It is already over 1 at 0.3 eV, the lowest energy that is looked at, so no onset is given. But it falls under 1 higher up. Counting only energies below 5 eV, it stays there longest from 0.52 eV, and that stretch ends at 2.75 eV. It stays under 1 from the plasmon up to 2.75 eV, which is a clear window of 0.51 eV.", "Between 0.5 and 5 eV, a small sphere of it in water absorbs with its most prominent peak at 1.73 eV, where its cross-section for each volume is 401 μm² per μm³ and ε is −3.5 + 0.45i. The sphere's plasmon needs ε₁ near −3.5 and a small ε₂."]}, "run_times": {"this_property": ["r²SCAN single point with independent-particle optics (5 atoms, 11×11×11 k-mesh, 32 empty bands): 1.7 min on 4 vCPUs (AMD EPYC)."]}}